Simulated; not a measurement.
{"formula": "LaZnIn2", "space_group": "Cmcm", "property": "optical response and colour of a metal", "method": {"name": "r²SCAN", "program": "dft", "known_error": "In our tests on 21 metals, its reflectance near 633 nm missed the measured one by 4 percentage points in the median, but by 19 to 28 in copper, TiN and AuAl₂, and in an earlier test by 38 in VN."}, "notes": ["The spectrum is that of independent particles, without local fields or spin–orbit coupling. The free electrons' damping isn't calculated, but taken as 0.1 eV. The transitions between bands are smeared by 0.1 eV, and their lifetimes, which would smooth peaks and dips, are left out.", "A reflectance is a flat surface's at normal incidence, and the colour is that of its mirror reflection in daylight. They and ε are means over polarisations. The film is free-standing and has that mean ε, and the sunlight is AM1.5G. The sphere is far smaller than the wavelength, and a value for a range is a mean over photon energy.", "r²SCAN misplaces the f levels of La, so the transitions from or to them are unreliable.", "The lowest plasmon is taken as the first energy at which ε₁ rises through zero with an ε₂ under 2, or under 5 if that zero is sharp. The strongest peak of energy loss can lie far higher. Over 8 eV ε₁ often grazes zero, so the plasmon can be many eV wide, and another zero could have counted. Its energy hasn't been tested against measurement."], "structure": {"cell": {"a": 4.672, "b": 11.456, "c": 7.425}, "sites": [["La", "4c", 0, 0.0873, 0.25], ["Zn", "4c", 0, 0.7997, 0.25], ["In", "8f", 0, 0.3731, 0.052]], "relaxed_in": "r²SCAN", "starting_structure": "a calculated one from the Alexandria database"}, "values": {"unscreened_plasma_energy_of_free_electrons_eV": 3.49, "least_unscreened_plasma_energy_over_polarisations_eV": 3.16, "polarisation_of_plasmon_and_onset": "along b", "lowest_plasmon_eV": 11.83, "interband_onset_eV": null, "reflectance_percent": {"450 nm": 60, "550 nm": 59, "633 nm": 60, "650 nm": 60}, "permittivity_at_633_nm": {"ε1": -2.9, "ε2": 27}, "interband_ε2": {"0.5 eV": 50, "0.75 eV": 47, "1 eV": 40, "1.25 eV": 35, "1.5 eV": 36, "2 eV": 26, "3 eV": 18, "5 eV": 5.9}, "plasmonic_quality_−ε1/ε2_at_633_nm": 0.11, "colour_CIELAB": {"L*": 82, "a*": 0, "b*": 0, "C*": 1}, "sunlight_absorbed_by_an_opaque_piece_percent": 38, "daylight_through_a_10_nm_film_percent": 18, "width_of_hyperbolic_range_eV": 0.0, "absorption_of_a_small_sphere_in_water_um2_per_um3": {"400 to 700 nm": 12, "700 to 1350 nm": 4.0}, "mean_interband_ε2_from_800_to_2500_nm": 41}, "ground_state": {"method": "r²SCAN", "program": "dft", "energy_above_hull_meV_per_atom": 101, "magnetic_order": "none"}, "notes_on_the_results": {"notes": ["The free electrons' plasma energy is 3.49 eV (3.2 along a, 3.9 along b and 3.4 along c). The plasmon is given for light polarised along b, where the crystal conducts best. With the transitions between bands, the lowest plasmon lies at 11.83 eV, where that polarisation's ε₁ rises through zero and ε₂, with the free electrons' part, is 0.29.", "For light polarised along b, the ε₂ of the transitions between bands is already over 1 at 0.3 eV, the lowest energy that is looked at, so no onset is given. A clear window, in which it stays under 1 just above the plasmon, is looked for only where the plasmon lies under 5 eV.", "At 633 nm, by axis, ε is 1.4 + 27i along a, −8.8 + 29i along b and −1.3 + 25i along c. Depending on the polarisation, it reflects 57% along a, 65% along b and 58% along c, a contrast of 8 points.", "The absorption of a small sphere of it in water has no strong, clear peak between 0.5 and 5 eV, but rises to 81 μm² per μm³ by 5 eV. The sphere's plasmon needs ε₁ near −3.5 and a small ε₂.", "From 0.49 eV to 2.37 eV, ε₁ is negative for one polarisation and positive for another. But to count as hyperbolic it has to be larger in size than ε₂ in both, and no such range is 0.05 eV wide. Within that stretch it comes nearest at 1.52 eV, where ε is 5.3 + 35i along a, −4.3 + 32i along b and −1.8 + 40i along c."]}, "run_times": {"this_property": ["r²SCAN single point with independent-particle optics (8 atoms, 288 k-points, 144-point k-mesh for the optics, 130 bands, k·p interpolation between the k-points): 2.9 min on 4 vCPUs (Intel Xeon)."]}}